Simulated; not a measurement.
{"fragment": "SiClI", "formula": "SiClI", "face": "CoSi(100)", "about": "Part of a network of reactions for the thermal atomic layer deposition of CoSi on itself. The slab was cut from the crystal at rev-vdW-DF2's lattice (a = 4.419 Å), and is 7.5 Å thick, with its lowest 50% of atoms held and Co and Si outermost. In rev-vdW-DF2 it had the lowest surface energy, by only 1 to 3%, of 29 endings of 6 low-index faces that aren't polar, each in its smallest cell, at chemical potentials midway between those of the film's equilibria with its two neighbouring solids. In rev-vdW-DF2's tests of this slab with Cl, CO and an adatom, a finer k-mesh than the energies' moved an energy of adsorption by up to 0.008 eV (0.5%), a wider cell (where the site was the same) by 0.005 eV (0.3%), and more held layers by 0.01 eV (0.7%), where the percentages are of those energies' mean size. The clean slab has no moment in rev-vdW-DF2, but r²SCAN+rVV10 has a magnetic state that is 20 meV an atom lower, which isn't used.", "method": "Plane-wave PAW DFT. rev-vdW-DF2 made the structures and vibrations, from starts that learned potentials proposed, and r²SCAN+rVV10, optB88-vdW and RPBE are single points on those structures. optB88-vdW is close kin to rev-vdW-DF2, so their agreement shows little, and RPBE has no dispersion, so it binds large fragments too weakly. A star marks what is adsorbed. Each fragment is alone in its cell on a clean face, where a film that grows is crowded and rough. Energies are electronic, with no zero-point energy unless they say so. The slab is Co48Si48, with its lowest 48 atoms held, in a cell of 1.17 nm² by 22.5 Å, with a dipole correction. Its k-mesh is 2×2 shifted for structures and 3×3 for energies, which are extrapolated from a Gaussian smearing of 0.2 eV. Each energy had a search for lower electronic states. rev-vdW-DF2's also tested for a magnet, and the other methods have spin only where it found one. Free molecules and solids were relaxed in rev-vdW-DF2 too, in cells and meshes of their own, and each method has one cutoff for them and the slab. Atoms count as bonded within 1.22 times the sum of their covalent radii plus 0.1 Å, and hollows of different stacking aren't told apart. Wavenumbers are with the slab held still, so by the reduced mass the stretch of a bond to one of its atoms is too low, by up to about half where that atom is much the lighter.", "search": "The learned potential PET-MAD relaxed 112 starts, which were made by docking it at random sites. It then tried 64 changes to the lowest. Another learned potential relaxed 144 more starts. DFT relaxed 5 of the proposed structures.", "known_errors": ["Against 9 binding energies of H, O and small molecules on Ru, Rh and Ir, derived from measurements, the mean absolute error was 0.33 eV (29% of the mean size) in rev-vdW-DF2, 0.49 (43%) in r²SCAN+rVV10, 0.33 (29%) in optB88-vdW and 0.29 (25%) in RPBE. In rev-vdW-DF2, all of them were too strong. RPBE's error is mostly that of NH₃ and two alkanes, which it binds too weakly or not at all. In rev-vdW-DF2, 7 differences between them of over 0.2 eV (0.61 on average) were 25% off, and 100% had the right sign. So rev-vdW-DF2 missed our pass mark (0.2 eV and 25%, with differences under 50% off and 85% right in sign). Trends between faces are barely tested. No measured case had a halogen, a precursor or a large ligand, or was on Mo or a compound.", "A random 75 early fragments were searched again, about three times as hard and from another seed. In rev-vdW-DF2 that found a state over 0.1 eV lower (3% of a mean formation energy) in 6 of them, by at most 0.8 eV. The larger ones among them had had about 50 to 65 starts on PET-MAD, where later ones have 112."], "first_starts_that_became_something_else_on_PET-MAD": {"SiCl* + I*": 15, "SiI* + Cl*": 1, "Cl* + I* + Si*": 1}, "formation_energy_eV": {"reaction": "HCl(g) + SiH4(g) + HI(g) → SiClI* + 3 H2(g)", "rev-vdW-DF2": -3.16, "r²SCAN+rVV10": -3.3, "optB88-vdW": -3.04, "RPBE": -1.99, "range": "1.31 eV, 46% of their mean size (0.26 eV without RPBE)", "signs": "agree"}, "in_rev-vdW-DF2": {"bonded": "Cl to 1 Co; Si to 2 Co and 1 Si; I to 1 Co and 1 Si", "bonds_to_the_slab_Å": {"Cl1–Co(s)": [2.43], "Si2–Co(s)": [2.28, 2.28], "Si2–Si(s)": [2.54], "I3–Co(s)": [2.62], "I3–Si(s)": [2.92]}, "own_bonds_Å": {"Cl1–Si2": 2.29, "Si2–I3": 2.94}, "bader_charge_e": -0.16, "bader_charges_e": {"Cl1": -0.62, "Si2": 0.73, "I3": -0.26}, "work_function_eV": {"clean": 4.79, "with_it": 4.89}, "d_band_centre_of_the_bonded_atoms_when_clean_eV": -1.12, "largest_move_of_a_slab_atom_Å": 0.19, "wavenumbers_cm-1": "39 57 89 96 103 145 218 255 341", "poses_and_their_eV_above_it_on_the_structures_mesh": [["Cl to 1 Co; Si to 2 Co and 1 Si; I to 1 Co and 1 Si", 0.0], ["Si to 2 Co and 2 Si; I to 1 Co and 1 Si", 0.04], ["Si to 2 Co and 2 Si; I to 1 Co and 1 Si", 0.07], ["Si to 2 Co and 2 Si; I to 1 Co", 0.11]], "structure_Å": "Cl1 0.00 0.00 2.30; Si2 -1.18 1.70 1.33; I3 0.01 4.14 2.45; Co(s) -0.01 -0.97 0.08; Co(s) -0.52 1.52 -0.85; Si(s) -2.19 -0.14 -0.09; Co(s) -3.00 2.05 0.00; Si(s) 1.10 3.03 -0.03; Co(s) 0.01 5.15 0.03"}, "run_times": ["a search for a fragment's poses with the learned potential PET-MAD (99 atoms): 865 s on 16 vCPUs (Intel Xeon).", "relaxations with a learned potential, and not DFT (99 atoms): 18 s on one shared H100.", "rev-vdW-DF2 relaxation of a slab, 6 runs (96 to 99 atoms): 26 to 587 s each on 16 vCPUs (AMD EPYC, Intel Xeon).", "rev-vdW-DF2 single point on a slab, with a search for lower electronic states, 4 runs (96 to 99 atoms): 20 to 815 s each on 16 vCPUs (AMD EPYC, Intel Xeon).", "r²SCAN+rVV10 single point on a slab, with a search for lower electronic states, 2 runs (96 to 99 atoms): 140 to 256 s each on 16 vCPUs (AMD EPYC, Intel Xeon).", "optB88-vdW single point on a slab, with a search for lower electronic states, 2 runs (96 to 99 atoms): 38 to 190 s each on 16 vCPUs (AMD EPYC, Intel Xeon).", "RPBE single point on a slab, with a search for lower electronic states, 2 runs (96 to 99 atoms): 33 to 47 s each on 16 vCPUs (AMD EPYC).", "rev-vdW-DF2 force constants of an adsorbate by finite differences in the DFT code (99 atoms): 757 s on 16 vCPUs (Intel Xeon)."]}